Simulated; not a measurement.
{"formula": "K2LiMn(CO3)(PO4)", "space_group": "P2_1/m", "property": "electric field gradients and quadrupole couplings", "method": {"name": "r²SCAN+U (U = 1.7 eV on Mn)", "program": "dft", "known_error": "In our tests on 74 crystals, none a known magnet or with a U, 83 quadrupole couplings lay typically 10% from the measured ones, but small ones can be far off, and in four salts with nearly degenerate d orbitals Fe's Mössbauer splittings were mostly 1.6 to 3 times too large."}, "notes": ["The gradients are for atoms at rest. Vzz is the tensor's principal value of largest size. A coupling is the size of eQVzz/h, for the isotope's tabulated quadrupole moment Q (Stone, IAEA, INDC(NDS)-0833, 2021). A site's number counts its element's sites in the structure's order.", "The gradients are those of the magnetic state, whose order, uneven filling of the orbitals or slight distortion can give a site a gradient or an asymmetry that the structure's symmetry forbids. Where it makes a site's atoms differ, the largest is given. An NQR line leaves out the hyperfine field of that order, which would split it.", "The remaining notes are on the crystal's structure and ground state.", "In our tests on oxides of divalent Mn or Ni, the gap in r²SCAN with a U was mostly too narrow, by up to 1.8 eV.", "r²SCAN+U can choose the wrong magnetic order, or give one to a crystal that really has none."], "caution": "Some of these results are doubtful; see the notes after them.", "values": {"sites": {"K": {"Vzz_1e21_V_per_m2": 1.85, "asymmetry": 0.8, "isotope": "39K", "quadrupole_coupling_size_MHz": 2.7, "highest_NQR_line_MHz": 1.49}, "Li": {"Vzz_1e21_V_per_m2": -0.48, "asymmetry": 0.4, "isotope": "7Li", "quadrupole_coupling_size_MHz": 0.461, "highest_NQR_line_MHz": 0.237}, "Mn": {"Vzz_1e21_V_per_m2": -0.95, "asymmetry": 0.35, "Vzz_axis": "towards a neighbouring O", "isotope": "55Mn", "quadrupole_coupling_size_MHz": 7.59, "highest_NQR_line_MHz": 2.22}, "C": {"Vzz_1e21_V_per_m2": 2.98, "asymmetry": 0.09}, "P": {"Vzz_1e21_V_per_m2": -1.1, "asymmetry": 0.68}, "O1": {"Vzz_1e21_V_per_m2": 8.94, "asymmetry": 0.31, "isotope": "17O", "quadrupole_coupling_size_MHz": 5.53, "highest_NQR_line_MHz": 1.63}, "O2": {"Vzz_1e21_V_per_m2": 12.2, "asymmetry": 0.51, "isotope": "17O", "quadrupole_coupling_size_MHz": 7.57, "highest_NQR_line_MHz": 2.17}, "O3": {"Vzz_1e21_V_per_m2": 11.9, "asymmetry": 0.98, "isotope": "17O", "quadrupole_coupling_size_MHz": 7.38, "highest_NQR_line_MHz": 1.96}, "O4": {"Vzz_1e21_V_per_m2": 12.3, "asymmetry": 0.92, "isotope": "17O", "quadrupole_coupling_size_MHz": 7.6, "highest_NQR_line_MHz": 2.04}, "O5": {"Vzz_1e21_V_per_m2": 9.31, "asymmetry": 0.29, "isotope": "17O", "quadrupole_coupling_size_MHz": 5.76, "highest_NQR_line_MHz": 1.7}, "O6": {"Vzz_1e21_V_per_m2": 9.08, "asymmetry": 0.11, "isotope": "17O", "quadrupole_coupling_size_MHz": 5.62, "highest_NQR_line_MHz": 1.68}}}, "structure": {"cell": {"a": 5.26, "b": 6.952, "c": 9.921, "beta": 91.9}, "sites": [["K", "4f", 0.2494, 0.0162, 0.239], ["Li", "2e", 0.8112, 0.25, 0.5041], ["Mn", "2e", 0.2672, 0.25, 0.8744], ["C", "2e", 0.2556, 0.25, 0.568], ["P", "2e", 0.7864, 0.25, 0.0776], ["O", "2e", 0.0747, 0.25, 0.0483], ["O", "2e", 0.098, 0.25, 0.6662], ["O", "2e", 0.1571, 0.25, 0.4474], ["O", "2e", 0.4967, 0.25, 0.5911], ["O", "2e", 0.6416, 0.25, 0.9395], ["O", "4f", 0.2729, 0.5683, 0.8399]], "relaxed_in": "r²SCAN+U (U = 1.7 eV on Mn)", "starting_structure": "a calculated one from the Materials Project"}, "ground_state": {"method": "r²SCAN+U", "program": "dft", "energy_above_hull_meV_per_atom": 72, "magnetic_order": "antiferromagnetic"}, "notes_on_the_results": {"notes": ["By Löwdin's projections, Mn's d orbitals hold 5.21 electrons, and dxy + dx²−y² − (dxz + dyz)/2 − dz² is 0.00, with z along the axis of Vzz. These counts move charge from anions to cations, so they compare only between sites with like neighbours, and to about 0.03 electron. A positive imbalance makes Vzz more positive, but uneven p orbitals, which aren't counted, often outweigh it.", "Where the asymmetry is near 1, Vzz's sign and axis say little."]}, "run_times": {"this_property": ["r²SCAN+U single point with electric field gradients (52 atoms, 60 k-points, spin-polarised): 1.8 min on 16 vCPUs (Intel Xeon).", "r²SCAN+U single point (52 atoms, 60 k-points, spin-polarised): 3.4 min on 16 vCPUs (Intel Xeon).", "Together these used 83 vCPU-minutes."]}}